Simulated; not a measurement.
{"formula": "AgNbO3", "space_group": "Pbcm", "property": "the gap in a hybrid whose share of exact exchange follows the crystal's screening", "method": {"name": "a dielectric-dependent hybrid, starting from the crystal as relaxed in r²SCAN", "program": "dft", "run_in": "DD-r²SCANH with spin–orbit coupling", "in_general": "DD-r²SCANH is r²SCAN with a share 1/ε∞ of exact exchange at every range. Elements beyond Ni bring spin–orbit coupling, except beside some lanthanides. Zero-point motion, narrowing wide gaps by up to 1 eV, is omitted. Allowing for both, over 39 solids (Riemelmoser et al., 2026, Nat. Commun. 17, 8323) its mean error was 0.1 eV for gaps under 4.5 eV and 0.4 above. HSE06 rivals it only below 2 eV. The DFT code gives the permittivity and the levels, and our own scripts find the band edges among them.", "caveats": ["This hybrid has no fitted number, but its authors chose r²SCAN as its base by agreement with measured band gaps, and this crystal may have been among those compared."]}, "notes": ["The DFT code calculated the crystal as relaxed in r²SCAN, with no atom moved, in the dielectric-dependent hybrid DD-r²SCANH, which here is r²SCAN with 16.4% exact exchange at every range."], "values": {"band_gap_by_DD-r²SCANH_in_eV": 3.4, "excess_of_the_least_direct_gap_over_the_band_gap_by_DD-r²SCANH_in_eV": 0.01, "electronic_permittivity_by_r²SCAN": 6.12}, "structure": {"cell": {"a": 5.575, "b": 5.639, "c": 15.579}, "sites": [["Ag", "4c", 0.2414, 0.25, 0], ["Ag", "4d", 0.2377, 0.2201, 0.25], ["Nb", "8e", 0.2565, 0.7182, 0.125], ["O", "4c", 0.8088, 0.25, 0], ["O", "4d", 0.3052, 0.7714, 0.25], ["O", "8e", 0.0415, 0.034, 0.6398], ["O", "8e", 0.461, 0.0413, 0.1102]], "relaxed_in": "r²SCAN", "starting_structure": "a measured one from the Crystallography Open Database"}, "notes_on_the_results": {"notes": ["That share is the inverse of the electronic permittivity, which by perturbation theory in r²SCAN is 6.12, the mean of the principal values 5.70, 6.12 and 6.52.", "Band gap in DD-r²SCANH, with spin–orbit coupling: 3.40 eV, indirect, from a point near k = (0.45, 0.15, 0) to a point near k = (0.5, 0.48, 0). The least direct gap is 3.41 eV, at a point near k = (0.5, 0.47, 0). Without the coupling the band gap is 3.44 eV. The change that the coupling makes was found on a coarser k-mesh. Here k is in the reciprocal axes of the conventional cell."]}, "run_times": {"this_calculation": ["r²SCAN DFPT permittivity and Born charges with their ground state (40 atoms, 32 k-points, further k-points of its own for the field's response): 1.7 min on 16 vCPUs (Intel Xeon).", "r²SCAN-based global hybrid single point with band energies, 2 runs (40 atoms, bands at 11 k-points): 5.3 min (12 k-points) and 5.5 min (18 k-points) on 16 vCPUs (AMD EPYC).", "r²SCAN+SOC single point with band energies (40 atoms, 12 k-points, with a search for the band edges over many further k-points): 68 s on 16 vCPUs (Intel Xeon).", "r²SCAN-based global hybrid+SOC single point with band energies (40 atoms, 12 k-points, bands at 4 k-points): 9.8 min on 32 vCPUs (AMD EPYC).", "Together these used 8.9 vCPU-hours."]}}